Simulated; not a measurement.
{"formula": "Li2AgPS4", "space_group": "Pmn2_1", "property": "relaxed structure and formation energy", "method": {"name": "r²SCAN", "program": "dft", "known_error": "On compounds other than oxides and halides in our tests, it missed measured formation enthalpies by 0.06 eV per atom and volumes by 1.6% on average. Its competing phases and elements may have used any of our builds. Put on one zero, their energies agreed within 0.13 meV per atom in nine of ten, but about one magnetic run in fifty ended in another state."}, "notes": ["A learned potential took the relaxation's first steps, and DFT finished it. No distortion of lower symmetry was looked for, except any that an order of spins or orbitals brings, so the crystal may be unstable against one.", "The hull is built from a list of measured and predicted phases of these elements, in the same method. Most of those were relaxed by a learned potential and then loosely by DFT, which in a few left the potential's cell as it was.", "In our tests the cohesive energies of 22 transition metals missed by 0.4 eV per atom on average, and a compound carries its elements' errors in proportion.", "A label such as S1 counts that element's sites, in the structure's order.", "The formation energy is relative to bcc Li, fcc Ag, black P (measured enthalpies usually start from red P or else from white P, which lies higher) and orthorhombic S₈.", "r²SCAN puts Cu's and Ag's filled d levels too high, so such a compound's gap is typically 0.6 to 1.1 eV too narrow, and can close."], "values": {"formation_energy_eV_per_atom": -0.816, "energy_above_hull_meV_per_atom": 0, "cohesive_energy_eV_per_atom": 3.47, "band_gap_eV": 2.89, "gap_is_direct": false, "least_direct_gap_eV": 2.95, "density_g_per_cm3": 2.9, "volume_Å3_per_atom": 20.09, "magnetic_order": "none", "dimensions_of_bonding": 3, "is_polar": true, "nearest_neighbours_Å": {"P–S": 2.05, "Li–S": 2.4, "Ag–S": 2.55}, "neighbours": {"Li": "4 S at 2.40 to 2.45 Å [LiS₄ tetrahedron, angles 102 to 114°]", "Ag": "4 S (1 at 2.55, 1 at 2.57 and 2 at 2.60 Å) [AgS₄ tetrahedron, angles 107 to 115°]", "P": "4 S (2 at 2.05 and 2 at 2.06 Å)", "S1": "1 P at 2.05 Å, 2 Li at 2.41 Å and 1 Ag at 2.55 Å", "S2": "1 P at 2.05 Å, 2 Li at 2.40 Å and 1 Ag at 2.57 Å", "S3": "1 P at 2.06 Å, 2 Li at 2.44 and 2.45 Å and 1 Ag at 2.60 Å"}, "shortest_distances_of_other_pairs_Å": {"Li–Ag": 3.62, "Li–Li": 3.78}, "lowest_mixture_of_other_formulas": [{"formula": "Li3Ag3P2S8", "space_group": "P1", "share_of_atoms": 0.667, "formation_energy_eV_per_atom": -0.678, "structure_is_by_analogy": true}, {"formula": "Li3PS4", "space_group": "Pmn2_1", "share_of_atoms": 0.333, "formation_energy_eV_per_atom": -1.08, "structure_is_from": "OQMD"}], "energy_above_that_mixture_meV_per_atom": -5}, "structure": {"cell": {"a": 7.708, "b": 6.566, "c": 6.35}, "sites": [["Li", "4b", 0.2451, 0.1877, 0], ["Ag", "2a", 0, 0.3496, 0.4942], ["P", "2a", 0, 0.6874, 0.9939], ["S", "2a", 0, 0.3904, 0.8941], ["S", "2a", 0, 0.7019, 0.3166], ["S", "4b", 0.2167, 0.8339, 0.8812]], "relaxed_in": "r²SCAN", "before_relaxation": {"source": "a guess, made by putting other elements into another crystal's structure, and relaxing or resizing it with learned potentials", "space_group": "Pmn2_1", "cell": {"a": 7.799, "b": 6.491, "c": 6.35}, "sites": [["Li", "4b", 0.2469, 0.1868, 0], ["Ag", "2a", 0, 0.3491, 0.4976], ["P", "2a", 0, 0.6859, 0.9953], ["S", "2a", 0, 0.3842, 0.899], ["S", "2a", 0, 0.7047, 0.3178], ["S", "4b", 0.215, 0.8312, 0.8811]]}}, "notes_on_the_results": {"notes": ["Through its 4 S, Li shares corners with 4 Li (Li–S–Li 103 to 110°), 4 Ag and 4 P. Through its 4 S, Ag shares corners with 8 Li and 4 P. Through its 4 S, P shares corners with 8 Li and 4 Ag.", "Another structure of this formula, one from Alexandria in space group I-42m, lies 7 meV per atom above the crystal.", "The relaxed crystal is itself among the listed phases, one built by analogy with a form of AgCu₂PS₄.", "No moments survive from a start with parallel spins.", "The band gap is indirect, from the zone-boundary point k = (0, 0.5, 0) to a point near k = (0, 0, 0.4). The least direct gap lies at a point near k = (0, 0.5, 0.13). Here k is in the reciprocal axes of the conventional cell."]}, "run_times": {"relaxation_and_ground_state": ["The learned potential PET-MAD, first guess at the structure, which DFT may not use (16 atoms): 15 s on 4 vCPUs (Intel Xeon).", "r²SCAN single point, 2 runs (16 atoms): 22 s (120 k-points) and 30 s (36 k-points, spin-polarised) on 4 vCPUs (Intel Xeon).", "r²SCAN relaxation (16 atoms, 36 k-points, 5 steps): 28 s on 4 vCPUs (Intel Xeon).", "r²SCAN single point with band energies (16 atoms, 36 k-points, bands at 56 k-points): 9 s on 16 vCPUs (Intel Xeon).", "r²SCAN single point with band energies (16 atoms, 36 k-points, bands at 27 k-points): 26 s on 4 vCPUs (Intel Xeon).", "Together these used 10 vCPU-minutes."]}}